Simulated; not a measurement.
{"formula": "HgZnSe2", "space_group": "R3m", "property": "refractive index and optical absorption", "method": {"name": "r²SCAN+rVV10 by independent particles, moved to HSE06's gap, without excitons, local fields, phonons or spin–orbit coupling", "program": "dft", "known_error": "In our tests on 54 crystals with direct gaps over 1.2 eV, it missed the refractive index measured below the gap by 3% on average, while Abbe numbers were about a quarter too high, and absorption near the edge was often only half the measured."}, "notes": ["The remaining notes are on the crystal's structure and ground state.", "The ground state's two gaps alone don't show whether spin–orbit coupling has inverted the bands.", "With spin–orbit coupling a gap in r²SCAN+rVV10 is usually too narrow, unless the bands are inverted, so it needn't be nearer the real one than the gap without."], "caution": "Some of these results are doubtful; see the notes after them.", "structure": {"cell": {"a": 4.145, "c": 20.594}, "sites": [["Hg", "3a", 0, 0, 0], ["Zn", "3a", 0, 0, 0.4956], ["Se", "3a", 0, 0, 0.1275], ["Se", "3a", 0, 0, 0.6136]], "relaxed_in": "r²SCAN+rVV10", "starting_structure": "a calculated one from the Materials Project"}, "values": {"refractive_index_at_long_wavelengths": 2.89, "electronic_permittivity": 8.35, "refractive_index_at_589_nm": 2.95, "refractive_index_at_589_nm_by_polarisation": {"across c": 2.87, "along c": 3.09}, "birefringence_at_long_wavelengths": 0.008, "birefringence_at_589_nm": 0.221, "abbe_number": null, "onset_of_direct_absorption_at_1_per_μm_eV": 0.78, "onset_above_band_gap_eV": 0.03, "onset_of_direct_absorption_at_10_per_μm_eV": 2.34, "direct_absorption_at_589_nm_per_μm": 8.4, "efficiency_of_an_ideal_solar_cell_0.5_μm_thick_by_direct_absorption_percent": 24.0}, "ground_state": {"method": "r²SCAN+rVV10", "program": "dft", "energy_above_hull_meV_per_atom": 43, "magnetic_order": "none"}, "notes_on_the_results": {"notes": ["Every transition is moved up by 0.53 eV, which makes the least direct gap 0.76 eV, as in HSE06. That is also its band gap.", "The transition across r²SCAN+rVV10's least direct gap, at Γ, is allowed: its Kane energy 2|p|²/m is 5.75 eV, as a mean over polarisations (8.6 across c and 0.00 along c). That is summed over the 2 transitions within about 0.03 eV of the lowest.", "Some polarisation reaches 1 per μm at 0.77 eV, and at 1.15 eV all of them do, a spread of 0.38 eV. By axis, it is first reached at 0.77 eV across c and 1.15 eV along c.", "Up to 8 eV, the mean ε₂, smoothed by 0.1 eV, has peaks of 7.0 at 3.5 eV, 6.8 at 5.2 eV, 13 at 6.3 eV and 8.2 at 7.7 eV.", "Light of 589 nm lies above the direct gap, so the index there is the real part of a complex one, which we haven't tested and which can change fast with the wavelength. The mean index rises by 0.0971 from 656 to 486 nm, for an Abbe number of 20.1, which doesn't count, since the crystal absorbs at or near those wavelengths.", "Sunlight (AM1.5G) offers 57.2 mA/cm² above the band gap of 0.76 eV, of which a film 500 nm thick on a mirror, with no reflection at its front, absorbs 54.6. With only the radiative loss of a perfect absorber with that gap, a film's efficiency would be 24.0%. That is as uncertain as the absorption near the edge.", "The shift exceeds the gap that it corrects, so the strength of the absorption near the edge is uncertain. If p, d or f levels of Hg form a band edge, spin–orbit coupling mixes them, which can shrink the spread between polarisations.", "Spin–orbit coupling, which is left out, narrows the least direct gap by 0.14 eV, and may move the onsets by as much.", "The onsets share the error of HSE06's gap. In our tests on 27 semiconductors to which it gave under 1 eV, HSE06 missed the measured gap by 0.2 eV on average.", "The remaining notes are on the crystal's structure and ground state.", "Another structure of this formula, one from Alexandria in space group I-42d, lies 26 meV per atom below the crystal.", "In r²SCAN+rVV10, a gap as narrow as this crystal's is often half the real one, or less."]}, "run_times": {"this_property": ["HSE06 single point with band energies, 2 runs (4 atoms, 196 k-points): 22 s (bands at 1 k-point) and 39 s (bands at 3 k-points) on 16 vCPUs (AMD EPYC).", "r²SCAN+rVV10 single point with independent-particle optics, 2 runs (4 atoms, 338 k-points): 22 s (1 k-point for the optics, 6 empty bands) and 13 min (20 empty bands, k·p interpolation between the k-points) on 4 vCPUs (AMD EPYC).", "Together these used 68 vCPU-minutes."]}}